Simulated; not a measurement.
{"formula": "K3La3HfSe8", "space_group": "R-3m", "property": "refractive index and optical absorption", "method": {"name": "r²SCAN+rVV10 by independent particles, moved to HSE06's gap, without excitons, local fields, phonons or spin–orbit coupling", "program": "dft", "known_error": "In our tests on 54 crystals with direct gaps over 1.2 eV, it missed the refractive index measured below the gap by 3% on average, while Abbe numbers were about a quarter too high, and absorption near the edge was often only half the measured."}, "notes": ["r²SCAN+rVV10 misplaces the f levels of La, so the transitions from or to them are unreliable.", "The onsets share the error of HSE06's gap. In our tests on 150 semiconductors to which it gave 1 to 4 eV, HSE06 missed the measured gap by 0.3 eV on average, and was up to about 1 eV too narrow in ionic ones.", "The remaining notes are on the crystal's structure and ground state.", "The gap in r²SCAN+rVV10 is typically 20 to 30% too narrow, by our tests.", "With spin–orbit coupling a gap in r²SCAN+rVV10 is usually too narrow, so it needn't be nearer the real one than the gap without."], "caution": "Some of these results are doubtful; see the notes after them.", "values": {"refractive_index_at_long_wavelengths": 2.31, "electronic_permittivity": 5.32, "refractive_index_at_589_nm": 2.5, "refractive_index_at_589_nm_by_polarisation": {"across c": 2.59, "along c": 2.31}, "birefringence_at_long_wavelengths": 0.193, "birefringence_at_589_nm": 0.277, "abbe_number": null, "onset_of_direct_absorption_at_1_per_μm_eV": 2.91, "onset_above_band_gap_eV": 0.4, "onset_of_direct_absorption_at_10_per_μm_eV": 3.21, "direct_absorption_at_589_nm_per_μm": 0, "efficiency_of_an_ideal_solar_cell_0.5_μm_thick_by_direct_absorption_percent": 7.6}, "structure": {"cell": {"a": 8.575, "c": 22.942}, "sites": [["K", "9d", 0.5, 0, 0.5], ["La", "9e", 0.5, 0, 0], ["Hf", "3a", 0, 0, 0], ["Se", "6c", 0, 0, 0.2607], ["Se", "18h", 0.1512, 0.8488, 0.0668]], "relaxed_in": "r²SCAN+rVV10", "starting_structure": "a calculated one from the Alexandria database"}, "ground_state": {"method": "r²SCAN+rVV10", "program": "dft", "energy_above_hull_meV_per_atom": 29, "magnetic_order": "none"}, "notes_on_the_results": {"notes": ["Every transition is moved up by 0.41 eV, which makes the least direct gap 2.51 eV, as in HSE06. That is also its band gap.", "The transition across r²SCAN+rVV10's least direct gap, at Γ, is weak: its Kane energy 2|p|²/m is 0.23 eV, as a mean over polarisations (0.35 across c and 0.00 along c). That is summed over the 2 transitions within about 0.03 eV of the lowest. The first transition at that point whose mean Kane energy is 1 eV or more lies 0.47 eV higher.", "Direct absorption that is under 1 per μm, but can still matter in a thick piece, begins at the least direct gap of 2.51 eV.", "Some polarisation reaches 1 per μm at 2.70 eV, and at 3.16 eV all of them do, a spread of 0.45 eV. By axis, it is first reached at 2.70 eV across c and 3.16 eV along c. In between, the strongest absorption falls back to 1.2 per μm, at 2.86 eV.", "Up to 10 eV, the mean ε₂, smoothed by 0.1 eV, has peaks of 6.7 at 3.7 eV, 5.6 at 4.4 eV, 5.1 at 5.6 eV and 7.5 at 6.6 eV.", "The mean index rises by 0.2032 from 656 to 486 nm, for an Abbe number of 7.4, which doesn't count, since the crystal absorbs at or near those wavelengths.", "Sunlight (AM1.5G) offers 6.1 mA/cm² above the band gap of 2.51 eV, of which a film 500 nm thick on a mirror, with no reflection at its front, absorbs 3.8. With only the radiative loss of a perfect absorber with that gap, a film's efficiency would be 7.6%.", "Spin–orbit coupling, which is left out, narrows the least direct gap by 0.16 eV, and may move the onsets by as much."]}, "run_times": {"this_property": ["HSE06 single point with band energies (15 atoms, 25 k-points, bands at 3 k-points): 49 s on 16 vCPUs (Intel Xeon).", "r²SCAN+rVV10 single point with independent-particle optics (15 atoms, 50 k-points, 232 bands, k·p interpolation between the k-points): 3.8 min on 4 vCPUs (Intel Xeon).", "r²SCAN+rVV10 single point with independent-particle optics (15 atoms, 50 k-points, 1 k-point for the optics, 71 empty bands): 1.7 min on 4 vCPUs (Intel Xeon).", "Together these used 35 vCPU-minutes."]}}